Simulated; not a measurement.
{"material": "amorphous C₈₂Si₁₈ at 2.213 g/cm³", "family": "covalent amorphous films", "design": {"base": "C", "second": "Si", "second_percent": 18, "third": null, "third_percent": 0, "fourth": null, "fourth_percent": 0, "packing": 74}, "nominal_atomic_percent": {"C": 82.0, "Si": 18.0}, "method": "One cell of this glass, which learned potentials quenched from the melt and DFT then relaxed. One cell's values scatter about the glass's. Springs hindered gas molecules from forming while it was hot, and where there is Si they also hinder any O from bonding to C or H. The density is an input. So fast a quench leaves far more dangling bonds than a real film has, and the composition may really crystallise or unmix. VASP then calculated the cells in r²SCAN+rVV10 at one k-point, without spin. A cell counts as relaxed if no force is over 0.15 eV/Å. A learned potential proposes how the ions follow a strain or a field, and directions in which it slides are pinned. That can leave one cell's modulus a fifth too high. The moduli are Voigt's averages, an upper bound. Neighbours are counted within 0.4 Å of the sum of their covalent radii but not across four-membered rings, and their means are over the atoms other than hydrogen. The mean bond length averages each kind of bond's median, and leaves out bonds to hydrogen. The formation energy is from the elements' crystals and molecules, whose runs had their own cutoff and k-meshes, with no correction. The electrons' responses are plain r²SCAN's. The spectrum is of independent electrons on a finer mesh, with the empty bands raised by HSE06's shift. The index is at 633 nm, from ε∞ in a finite field, with that spectrum's dispersion. A defect's absorption can pull a cell's index below √ε∞.", "check_against_measurements": {"summary": "Against measurements on deposited films, at their measured densities, this method's mean error, and its root-mean-square error in a change, were: Young's modulus 15% high and 31% (9 cases, and 4 with no value); index 31% high and 76% (10 cases, and 7 with no value); dielectric constant κ 4% low and 23% (13 cases, and 1 with no value). Over amorphous materials of all sorts, they were 1% high and 2% for 50 bond lengths, and 1% high and 13% for 53 coordination numbers. The index did no better than predicting no change. No formation energy or thermal conductivity was compared.", "properties": {"Young's modulus": {"bar": "missed, with an error in a change of 31%, against a bar of 22% and 143% for predicting no change", "least_change_taken_as_resolved": "37%"}, "dielectric constant κ": {"bar": "missed, with an error in a change of 23%, against a bar of 15% and 40% for predicting no change", "least_change_taken_as_resolved": "27%"}, "mean bond length": {"bar": "missed, with an error in a change of 2.7% among films, against a bar of 2% and 22% for predicting no change", "least_change_taken_as_resolved": "4%"}, "mean coordination number": {"bar": "missed, with an error in a change of 13% (15% among films), against a bar of 10% and 69% for predicting no change", "least_change_taken_as_resolved": "17%"}}, "failed": {"refractive index": "an error in a change of 76%, against a bar of 3.5% and 18% for predicting no change"}}, "atoms_in_the_cell": {"C": 82, "Si": 18}, "density_g_per_cm3": 2.213, "youngs_modulus_gpa": 212.61, "mean_coordination": 3.22, "mean_bond_length_angstrom": 1.627, "formation_energy_ev_per_atom": 0.528, "pressure_gpa": -2.188, "bulk_modulus_gpa": 140.797, "shear_modulus_gpa": 85.158, "failures": [], "structure_from_the_learned_potential": {"cubic_cell_side_angstrom": 10.38, "positions_angstrom": {"C": [[6.263, 4.153, 4.886], [6.155, 5.007, 8.113], [0.137, 7.567, 8.21], [2.685, 9.987, 1.082], [8.451, 6.427, 8.912], [6.573, 2.048, 2.426], [9.701, 0.011, 3.613], [0.307, 8.655, 0.485], [4.701, 0.338, 7.369], [9.521, 7.29, 9.217], [1.578, 0.613, 3.077], [2.128, 8.048, 5.639], [3.941, 1.418, 9.437], [6.166, 2.503, 1.158], [5.759, 7.015, 5.404], [7.475, 6.84, 0.777], [10.039, 3.669, 2.195], [7.938, 2.47, 8.97], [1.587, 9.494, 7.608], [2.207, 9.198, 6.43], [3.081, 3.455, 6.499], [6.668, 7.075, 3.099], [7.242, 4.762, 5.809], [0.59, 2.088, 8.175], [8.226, 1.952, 4.321], [2.822, 6.952, 3.593], [5.75, 5.013, 3.941], [4.168, 2.754, 8.954], [1.649, 3.756, 9.862], [4.696, 2.721, 0.875], [8.028, 9.957, 5.25], [4.19, 5.463, 6.662], [2.627, 4.743, 1.447], [6.569, 6.48, 1.782], [3.114, 4.741, 5.979], [0.536, 0.633, 4.013], [6.885, 1.695, 8.325], [8.562, 0.501, 4.36], [4.11, 7.968, 8.686], [4.345, 3.739, 10.135], [7.427, 8.751, 4.796], [8.496, 7.785, 1.102], [1.07, 8.541, 8.56], [9.447, 6.068, 6.68], [5.145, 4.728, 2.664], [6.332, 5.379, 9.46], [5.956, 8.678, 6.943], [5.611, 5.42, 1.523], [4.0, 0.184, 8.674], [9.628, 9.427, 2.582], [7.435, 6.183, 9.865], [2.614, 9.311, 10.267], [9.538, 7.937, 0.125], [3.699, 9.245, 9.217], [6.487, 8.191, 5.715], [4.133, 1.408, 0.491], [1.544, 10.122, 1.96], [1.347, 8.789, 9.913], [4.823, 4.65, 7.568], [2.92, 4.494, 10.268], [8.505, 8.52, 2.369], [7.093, 0.337, 7.94], [5.731, 1.438, 3.441], [3.003, 8.126, 4.392], [6.016, 9.987, 7.461], [0.378, 9.356, 1.71], [4.177, 3.327, 7.573], [0.176, 6.9, 6.912], [5.223, 5.13, 0.019], [1.224, 2.885, 8.957], [8.777, 3.018, 1.92], [1.226, 7.005, 5.889], [0.622, 1.371, 5.347], [6.001, 6.415, 4.165], [8.408, 5.859, 7.623], [4.824, 6.75, 6.462], [7.953, 2.388, 2.852], [3.832, 9.31, 4.302], [7.221, 5.146, 7.176], [4.912, 7.781, 7.434], [7.523, 8.201, 3.402], [3.863, 0.393, 1.415]], "Si": [[4.539, 0.114, 3.099], [9.194, 2.417, 7.655], [0.981, 4.055, 1.135], [8.83, 5.36, 5.127], [0.071, 4.411, 3.86], [6.405, 2.284, 4.94], [0.542, 0.561, 7.119], [3.749, 6.421, 9.923], [5.505, 2.018, 7.143], [3.535, 10.312, 5.879], [7.722, 2.881, 0.301], [2.417, 1.979, 5.623], [2.926, 1.835, 3.435], [8.642, 10.368, 7.008], [1.929, 5.695, 4.737], [3.217, 6.435, 1.939], [9.626, 2.723, 5.347], [3.813, 3.543, 2.296]]}}, "structure_relaxed_by_dft": {"cubic_cell_side_angstrom": 10.38, "positions_angstrom": {"C": [[6.243, 4.166, 4.886], [6.165, 5.011, 8.115], [0.157, 7.497, 8.239], [2.674, 10.017, 1.057], [8.49, 6.338, 8.945], [6.541, 2.037, 2.446], [9.681, 0.02, 3.583], [0.338, 8.605, 0.495], [4.68, 0.355, 7.355], [9.563, 7.194, 9.262], [1.56, 0.648, 3.048], [2.194, 7.99, 5.688], [3.947, 1.45, 9.44], [6.155, 2.489, 1.181], [5.738, 7.064, 5.387], [7.494, 6.799, 0.797], [10.017, 3.676, 2.199], [7.956, 2.497, 8.982], [1.563, 9.438, 7.587], [2.255, 9.166, 6.454], [3.088, 3.468, 6.5], [6.651, 7.085, 3.096], [7.247, 4.753, 5.8], [0.585, 2.092, 8.129], [8.237, 1.984, 4.329], [2.8, 6.958, 3.562], [5.706, 5.034, 3.949], [4.188, 2.788, 8.966], [1.654, 3.681, 9.884], [4.692, 2.737, 0.889], [8.061, 9.976, 5.274], [4.203, 5.487, 6.659], [2.599, 4.768, 1.423], [6.566, 6.476, 1.789], [3.132, 4.755, 5.965], [0.517, 0.657, 3.985], [6.866, 1.741, 8.33], [8.566, 0.516, 4.365], [4.136, 7.998, 8.693], [4.339, 3.766, 10.15], [7.462, 8.749, 4.792], [8.522, 7.734, 1.117], [1.07, 8.492, 8.56], [9.476, 6.005, 6.691], [5.153, 4.727, 2.657], [6.331, 5.371, 9.468], [5.968, 8.713, 6.949], [5.595, 5.419, 1.524], [4.005, 0.219, 8.679], [9.632, 9.411, 2.57], [7.457, 6.123, 9.894], [2.611, 9.348, 10.243], [9.579, 7.857, 0.153], [3.714, 9.283, 9.214], [6.513, 8.212, 5.707], [4.143, 1.429, 0.495], [1.529, 10.157, 1.931], [1.35, 8.786, 9.901], [4.835, 4.663, 7.558], [2.89, 4.5, 10.253], [8.52, 8.49, 2.366], [7.075, 0.388, 7.963], [5.745, 1.387, 3.471], [3.015, 8.11, 4.411], [5.999, 10.028, 7.446], [0.39, 9.343, 1.704], [4.181, 3.347, 7.579], [0.196, 6.846, 6.931], [5.213, 5.127, 0.03], [1.219, 2.868, 8.931], [8.746, 3.037, 1.932], [1.26, 6.97, 5.901], [0.61, 1.382, 5.339], [5.955, 6.442, 4.153], [8.437, 5.784, 7.651], [4.831, 6.783, 6.45], [7.935, 2.41, 2.874], [3.809, 9.306, 4.315], [7.238, 5.122, 7.188], [4.911, 7.832, 7.434], [7.534, 8.199, 3.399], [3.857, 0.407, 1.408]], "Si": [[4.561, 0.068, 3.087], [9.184, 2.425, 7.634], [0.982, 3.977, 1.142], [8.792, 5.419, 5.099], [0.051, 4.424, 3.854], [6.43, 2.285, 4.956], [0.527, 0.519, 7.118], [3.732, 6.436, 9.885], [5.517, 2.033, 7.105], [3.509, 10.341, 5.891], [7.726, 2.888, 0.317], [2.417, 1.999, 5.596], [2.937, 1.834, 3.415], [8.636, 0.043, 7.036], [1.934, 5.674, 4.713], [3.082, 6.519, 1.863], [9.633, 2.773, 5.359], [3.785, 3.578, 2.277]]}}, "run_times": ["melt and quenches on learned NEPs in LAMMPS, and an anneal on PET-MAD-S 1.6, 6 runs (100 atoms): 2,780 to 2,865 s each on 4 vCPUs (Intel Xeon).", "r²SCAN+rVV10 relaxation in VASP, 4 runs (100 atoms): 242 to 678 s each on 16 vCPUs (AMD EPYC, Intel Xeon).", "a step, with no result, 3 runs: 69 to 76 s each on 16 vCPUs (AMD EPYC).", "r²SCAN+rVV10 elastic constants in VASP, 4 runs (100 atoms): 537 to 862 s each on 16 vCPUs (AMD EPYC, Intel Xeon).", "HSE06 levels in VASP, 3 runs (100 atoms): 72 to 108 s each on 16 vCPUs (AMD EPYC, Intel Xeon).", "r²SCAN optical spectrum in VASP, 3 runs (100 atoms): 278 to 399 s each on 16 vCPUs (AMD EPYC, Intel Xeon)."]}